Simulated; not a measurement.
{"formula": "La2GeS5", "space_group": "P2_1/c", "property": "orbital make-up of the electronic states", "method": {"name": "r²SCAN+rVV10, with Löwdin's projections of the states", "program": "our DFT code", "known_error": "In our tests on 61 crystals, our DFT code and VASP agreed within 0.05 eV on a centre and 1 point on a share nine times in ten, but another choice of orbitals often changes a share by 10 to 60% of itself, and typically moves a centre by 0.1 eV, or by 0.3 for an early metal's d and 0.7 for a metal's p."}, "notes": ["Our DFT code projects the states on free atoms' orbitals, made orthogonal by Löwdin's method, and our own script averages over energy, so counts and shares are approximate.", "A shell's centre is the mean energy of the middle 80% of its filled states, over all its element's atoms, and its marks are the means around their 10% and 90% points. Its count includes its share of the bonds, so a formally empty shell has one too.", "Energies are from the valence-band top, and states are counted down to −12 eV, or −17 for La 5d, Ge 4s, Ge 4p and S 3p. A shell may have gaps between its marks, so its centre is a mean and needn't be a level. Weight in a distant band can pull a mark far out, and the centre too.", "The shares of the highest filled and the lowest empty state are means over any states that are degenerate with them. Those within 0.3 eV can differ, since a flatter band nearby can outweigh that state.", "The rest of the states lies in shells that aren't named, such as most elements' outer s, or in no orbital, as between the atoms. Most metals' empty p shells aren't projected on, so their neighbours' counts and shares take in part of that weight.", "The d shell of La is wide enough to take in part of the neighbours' states, so its weight in the filled states can be too high.", "The f shell of La is empty in the free atom, so its count is mixed in from other states, and its weight in the filled states depends much on the projection.", "r²SCAN puts the empty f levels of La too low, so their share of the lowest empty states can be too high.", "The remaining notes are on the crystal's structure and ground state.", "A crystal with this formula and space group has been made, but this one began from another, predicted structure, and needn't have the same arrangement of atoms.", "The gap in r²SCAN+rVV10 is typically 20 to 30% too narrow, by our tests."], "caution": "The crystal's structure or ground state is in some doubt; see the notes after the results.", "values": {"filled_shells": {"La 5d": {"electrons_per_atom": 1.7, "centre_eV": null, "lower_mark_eV": null, "upper_mark_eV": -0.9}, "La 4f": {"electrons_per_atom": 0.2, "centre_eV": -1.28, "lower_mark_eV": -4.5, "upper_mark_eV": -0.4}, "Ge 4s": {"electrons_per_atom": 1.2, "centre_eV": -9.7, "lower_mark_eV": -13.5, "upper_mark_eV": -5.8}, "Ge 4p": {"electrons_per_atom": 2.2, "centre_eV": null, "lower_mark_eV": null, "upper_mark_eV": -2.3}, "S 3p": {"electrons_per_atom": 4.7, "centre_eV": -1.89, "lower_mark_eV": -4.5, "upper_mark_eV": -0.5}}, "shares_within_0.3_eV_of_the_valence_band_top_percent": {"S 3p": 90, "La 5d": 3, "La 4f": 2, "Ge 4p": 1, "the rest": 3}, "shares_within_0.3_eV_of_the_conduction_band_bottom_percent": {"La 5d": 36, "S 3p": 23, "La 4f": 17, "Ge 4s": 15, "Ge 4p": 1, "the rest": 8}, "shares_of_the_highest_filled_state_percent": {"S 3p": 93, "La 4f": 3, "Ge 4p": 1, "the rest": 3}, "shares_of_the_lowest_empty_state_percent": {"La 5d": 43, "S 3p": 19, "La 4f": 14, "Ge 4s": 13, "Ge 4p": 2, "the rest": 9}}, "structure": {"cell": {"a": 11.561, "b": 8.664, "c": 8.617, "beta": 108.38}, "sites": [["La", "4e", 0.0271, 0.127, 0.2329], ["La", "4e", 0.3736, 0.1352, 0.0502], ["Ge", "4e", 0.3062, 0.5854, 0.0271], ["S", "4e", 0.111, 0.616, 1.0038], ["S", "4e", 0.111, 0.119, 0.944], ["S", "4e", 0.2921, 0.0947, 0.3333], ["S", "4e", 0.3707, 0.7021, 0.4476], ["S", "4e", 0.4206, 0.0593, 0.7327]], "relaxed_in": "r²SCAN+rVV10", "starting_structure": "a calculated one from the Alexandria database"}, "ground_state": {"method": "r²SCAN+rVV10", "program": "our DFT code", "energy_above_hull_meV_per_atom": 64, "magnetic_order": "none"}, "notes_on_the_results": {"notes": ["Part of La 5d lies far down, among the s bands, which pull its lower mark down to −11.6 eV, and can pull its centre too, which comes out at −3.21 eV, so neither is given as a value.", "Part of Ge 4p lies far down, among the s bands, which pull its lower mark down to −12.0 eV, and can pull its centre too, which comes out at −6.06 eV, so neither is given as a value.", "The remaining notes are on the crystal's structure and ground state.", "The crystal lies 64 meV per atom above another structure of this formula, a measured one (COD 2107098) in space group P2_1/c too but with its atoms arranged differently."]}, "run_times": {"this_property": ["Our DFT code, r²SCAN+rVV10 single point with density of states (32 atoms, 3×3×3 k-mesh, 245-point k-mesh for the density of states): 92 s on 16 vCPUs (AMD EPYC)."]}}